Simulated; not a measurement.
{"formula": "CsLi2TeI", "space_group": "I4mm", "property": "electric field gradients and quadrupole couplings", "method": {"name": "r²SCAN+rVV10", "program": "dft", "known_error": "In our tests on 74 crystals, 83 quadrupole couplings of various elements lay typically 10% from the measured ones, and within 25% four times in five, though small ones can be far off."}, "notes": ["The gradients are for atoms at rest. Vzz is the tensor's principal value of largest size. A coupling is the size of eQVzz/h, for the isotope's tabulated quadrupole moment Q (Stone, IAEA, INDC(NDS)-0833, 2021).", "Spin–orbit coupling is left out, which can move the gradients at and beside Te and I. In our tests it moved some heavy elements' by next to nothing, and Bi's in Bi₂Se₃ by over half.", "The remaining notes are on the crystal's structure and ground state.", "The gap in r²SCAN+rVV10 is typically 20 to 30% too narrow, by our tests.", "With spin–orbit coupling a gap in r²SCAN+rVV10 is usually too narrow, so it needn't be nearer the real one than the gap without."], "structure": {"cell": {"a": 4.654, "c": 15.233}, "sites": [["Cs", "2a", 0, 0, 0], ["Li", "4b", 0, 0.5, 0.2295], ["Te", "2a", 0, 0, 0.639], ["I", "2a", 0, 0, 0.3441]], "relaxed_in": "r²SCAN+rVV10", "starting_structure": "a calculated one from the Alexandria database"}, "values": {"sites": {"Cs": {"Vzz_1e21_V_per_m2": 0.029, "asymmetry": 0.0, "isotope": "133Cs", "quadrupole_coupling_size_MHz": 0.0024, "highest_NQR_line_MHz": 0.0005}, "Li": {"Vzz_1e21_V_per_m2": -0.163, "asymmetry": 0.47, "isotope": "7Li", "quadrupole_coupling_size_MHz": 0.157, "highest_NQR_line_MHz": 0.082}, "Te": {"Vzz_1e21_V_per_m2": 0.21, "asymmetry": 0.0}, "I": {"Vzz_1e21_V_per_m2": -2.0, "asymmetry": 0.0, "Vzz_axis": "along c", "isotope": "127I", "quadrupole_coupling_size_MHz": 33.2, "highest_NQR_line_MHz": 9.97}}}, "ground_state": {"method": "r²SCAN+rVV10", "program": "dft", "energy_above_hull_meV_per_atom": 55, "magnetic_order": "none"}, "notes_on_the_results": {"notes": ["By Löwdin's projections, I's p orbital along the axis of Vzz holds 1.84 electrons, and the two across it 1.84 each on average. These counts move charge from anions to cations, so they compare only between sites with like neighbours, and to about 0.03 electron. In our tests an imbalance of under 0.2 electron followed the gradient poorly."]}, "run_times": {"this_property": ["r²SCAN+rVV10 single point with electric field gradients (5 atoms, 243 k-points): 17 s on 4 vCPUs (Intel Xeon).", "r²SCAN+rVV10 single point (5 atoms, 243 k-points): 19 s on 4 vCPUs (Intel Xeon).", "Together these used 2.4 vCPU-minutes."]}}